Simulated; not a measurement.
{"formula": "RhSbP", "space_group": "P2_1/c", "property": "doping limits", "method": {"name": "r²SCAN supercells of the charged native defects, at one k-point, corrected for their size, and set against HSE06's band edges", "program": "VASP 6.6.1, with our DFT code for the band edges and the permittivity, and pydefect 0.10.1 for the correction", "known_error": "Where two crystals' limits differed by 0.75 eV or more, the one with the lower value had reached the higher measured carrier density in 26 of 26 p-type pairs, mostly against three oxides, and 36 of 47 n-type ones, and in wide gaps the limits can be too hopeful by 0.7 eV or more."}, "notes": ["The limits are from vacancies of Rh, Sb and P; interstitial Rh, Sb and P; the antisites Rh on Sb, Rh on P, Sb on Rh, Sb on P, P on Rh and P on Sb. Net charges are in brackets, with any spin. The elements' usual charges are no guide here, so each is taken with its electrons paired at growing charges of both signs, up to one that is too great for it, and beyond 4 only as far as its ions' full charges lead. Unpaired electrons are tried where one of those states has a level for them. A listed state needn't be the defect's stable one anywhere in the gap, and at a high charge may include carriers that the host traps beside it. A defect that rebuilds its bonds in a way that wasn't calculated may cost less, which would make a limit too hopeful. The supercell has 72 atoms, and its images lie 11.5 Å apart. There, at one mean-value k-point, away from Γ, VASP relaxed 158 defect structures with PBEsol, and then, with r²SCAN, each defect's best at each charge that it held. A relaxation stops, often at its first step in the second functional, once it is predicted to gain under 4 meV more in the first or 8 meV in the second, and that gain is counted. One that runs out of steps may have up to 50 meV left. The size correction (after Kumagai and Oba) uses a static permittivity of 30 to 32 by axis.", "A limit is the Fermi level at which the first of these native defects costs nothing, and says nothing of whether a dopant dissolves or is shallow."], "caution": "The crystal's structure or ground state is in some doubt; see the notes after the results.", "values": {"host_band_gap_eV": 0.73, "p_type_limit_above_valence_band_eV": -0.8, "n_type_limit_below_conduction_band_eV": -0.67, "growth_for_these_limits": "the best for each doping"}, "structure": {"cell": {"a": 6.239, "b": 6.199, "c": 6.256, "beta": 113.52}, "sites": [["Rh", "4e", 0.2058, 0.0158, 0.2032], ["Sb", "4e", 0.3421, 0.6237, 0.1402], ["P", "4e", 0.1488, 0.1364, 0.8273]], "relaxed_in": "r²SCAN", "starting_structure": "a calculated one from the Alexandria database"}, "ground_state": {"method": "r²SCAN", "program": "our DFT code", "energy_above_hull_meV_per_atom": 0, "magnetic_order": "none"}, "notes_on_the_results": {"notes": ["Aligned by the mean electrostatic potential, HSE06's valence-band top lies 0.20 eV below r²SCAN's, and its conduction-band bottom 0.03 eV below r²SCAN's, whose gap is 0.56 eV with the supercell's settings. These values leave out spin–orbit coupling, which narrows the ground state's gap by 0.04 eV. The chemical potentials are bounded by the crystal's competing phases, calculated in our DFT code with r²SCAN at 0 K. Any lower form of its own formula is ignored.", "p-type limit: −0.80 eV, counted from the valence-band top into the gap, and so inside the band. Only with the Fermi level there would interstitial Rh (3+) cost nothing. This is in the growth that favours p-type doping most, with chemical potentials, counted from the elements at 0 K, of −1.06 eV for Rh, −0.24 eV for Sb and −0.58 eV for P, in equilibrium with solid RhP₂ from the Materials Project and solid RhSb₃ from the Materials Project.", "In that growth, with the Fermi level at the valence-band top, the formation energies, in the order in which the donors would pin it, are 2.39 eV for interstitial Rh (3+), 3.43 eV for Sb on Rh (4+), 3.91 eV for P on Rh (4+), 3.15 eV for Sb on Rh (3+, spin 1/2), 3.18 eV for the Sb vacancy (3+), 5.62 eV for interstitial Sb (5+), 3.40 eV for interstitial P (3+), 2.32 eV for interstitial Rh (2+, spin 1/2), 5.23 eV for interstitial Sb (4+, spin 1/2), 4.15 eV for interstitial Sb (3+), 2.85 eV for the Sb vacancy (2+, spin 1/2), 2.95 eV for Sb on Rh (2+), 3.41 eV for P on Rh (2+), 3.62 eV for interstitial P (2+, spin 1/2), 1.85 eV for interstitial Rh (+), 4.26 eV for Rh on P (2+), 4.49 eV for interstitial Sb (2+, spin 1/2), 2.90 eV for the Sb vacancy (+, spin 1), 3.43 eV for Sb on Rh (+, spin 1/2), 3.80 eV for the Rh vacancy (+), 3.89 eV for interstitial P (+) and 4.51 eV for interstitial Sb (+). Where a defect costs more at a greater charge, by these energies it never takes that charge with the Fermi level in the gap. Interstitial Rh (3+) has 3 P at 2.21 to 2.43 Å, 2 Sb at 2.47 to 2.58 Å and 1 Rh at 2.69 Å.", "n-type limit: −0.67 eV, counted from the conduction-band bottom into the gap, and so inside the band. Only with the Fermi level there would the Sb vacancy (5−) cost nothing. This is in the same growth.", "In that growth, with the Fermi level at the conduction-band bottom, the formation energies, in the order in which the acceptors would pin it, are 3.33 eV for the Sb vacancy (5−), 2.94 eV for the Sb vacancy (4−, spin 1/2), 2.73 eV for the Sb vacancy (3−), 3.65 eV for the Rh vacancy (4−, spin 1/2), 3.45 eV for the Rh vacancy (3−), 2.59 eV for Rh on Sb (2−), 2.67 eV for the Sb vacancy (2−, spin 1/2), 3.00 eV for Rh on P (2−), 1.51 eV for the P vacancy (−), 3.36 eV for the Rh vacancy (2−, spin 1/2), 2.65 eV for Rh on Sb (−, spin 1/2), 2.68 eV for interstitial Rh (−), 2.80 eV for the Sb vacancy (−, spin 1), 3.20 eV for Rh on P (−, spin 1/2), 3.53 eV for the Rh vacancy (−, spin 1) and 4.27 eV for interstitial P (−). Where a defect costs more at a greater charge, by these energies it never takes that charge with the Fermi level in the gap. Around the Sb vacancy (5−), its nearest P (at first 2.56 Å away) moves about 0.2 Å inwards, and its 3 nearest Rh (at first 2.66 Å away) move about 0.1 Å outwards.", "The Rh vacancy (3+), the Rh vacancy (2+), the P vacancy (+), Rh on Sb (2+), Rh on Sb (+), Rh on P (4+), Rh on P (+), Rh on P (3+), Sb on P (2+), Sb on P (+), P on Rh (+), P on Rh (3+), P on Sb (2+) and P on Sb (+) are left out, since each doesn't hold that charge here, and takes electrons from the valence band or from distant atoms. The P vacancy (3−), the P vacancy (2−), interstitial Rh (3−), interstitial Rh (2−), interstitial Sb (−), interstitial Sb (3−), interstitial Sb (2−), interstitial P (3−), interstitial P (2−), Rh on Sb (4−), Rh on Sb (3−), Rh on P (4−), Rh on P (3−), Sb on Rh (2−), Sb on Rh (−), Sb on P (2−), Sb on P (−), P on Rh (2−), P on Rh (−), P on Sb (2−) and P on Sb (−) are left out, since each doesn't hold that charge here, and gives electrons to the conduction band or to distant atoms. Whether a defect holds a charge was tested only in PBEsol or r²SCAN, so a state that is left out might be held with the Fermi level between r²SCAN's band edge and HSE06's. The p-type limit lies beyond r²SCAN's own band edge, so such a state could pin the Fermi level sooner. A hole or an electron in a wide orbital that is made of a band's own states is taken to move with that band's edge from r²SCAN to HSE06. The formation energies above include that change, which is 0.40 eV for the Rh vacancy (+), 0.20 eV for the Sb vacancy (+, spin 1), 0.80 eV for the Sb vacancy (3+), 0.40 eV for the Sb vacancy (2+, spin 1/2), 0.40 eV for interstitial Rh (3+), 0.20 eV for interstitial Rh (2+, spin 1/2), 0.40 eV for interstitial Sb (5+), 0.20 eV for interstitial Sb (2+, spin 1/2), 0.80 eV for Rh on P (2+), 0.40 eV for Sb on Rh (4+), 0.20 eV for Sb on Rh (3+, spin 1/2), 0.20 eV for Sb on Rh (+, spin 1/2), 0.40 eV for P on Rh (2+), 0.80 eV for P on Rh (4+), −0.06 eV for the Rh vacancy (3−), −0.03 eV for the Rh vacancy (2−, spin 1/2), −0.09 eV for the Rh vacancy (4−, spin 1/2), −0.06 eV for the Sb vacancy (3−), −0.11 eV for the Sb vacancy (5−), −0.03 eV for the Sb vacancy (2−, spin 1/2), −0.09 eV for the Sb vacancy (4−, spin 1/2), −0.06 eV for interstitial Rh (−), −0.06 eV for interstitial P (−) and −0.06 eV for Rh on Sb (2−). Far inside a band, a charge state that wasn't calculated can form first. So may one that the defect doesn't hold at the band's edge. Such a limit can therefore be too hopeful, by up to about 1 eV.", "The remaining notes are on the crystal's structure and ground state.", "Without spin–orbit coupling, a narrow gap in r²SCAN of a compound of Sb, Te, Hg or Tl can be too wide as well as too narrow."]}, "run_times": {"this_property": ["Our DFT code, r²SCAN single point (12 atoms, 48 k-points): 12 s on 4 vCPUs (AMD EPYC).", "Our DFT code, HSE06 single point with band energies (12 atoms, 72 k-points, bands at 8 k-points): 3.5 min on 16 vCPUs (AMD EPYC).", "Our DFT code, r²SCAN single point with band energies (12 atoms, 96 k-points, bands at 4 k-points): 10 s on 4 vCPUs (AMD EPYC).", "Our DFT code, r²SCAN DFPT Γ-point phonons, permittivity and Born charges with their ground state (12 atoms, 180 k-points, 900-point k-mesh for the density and further k-points of its own for the field's response): 3.4 min on 16 vCPUs (AMD EPYC).", "pydefect, finite-size charge corrections, 206 runs: 2 to 3 s each on 4 vCPUs (AMD EPYC), summing to 7.7 min.", "Its runs, timed or not, include those on the perfect crystal, and any on an element, but not those behind its hull of competing phases."]}}